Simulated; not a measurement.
{"formula": "Pt2InAl", "space_group": "Pmmm", "property": "optical response and colour of a metal", "method": {"name": "r²SCAN", "program": "dft", "known_error": "In our tests on 21 metals, its reflectance near 633 nm missed the measured one by 4 percentage points in the median, but by 19 to 28 in copper, TiN and AuAl₂, and in an earlier test by 38 in VN."}, "notes": ["The spectrum is that of independent particles, without local fields or spin–orbit coupling. The free electrons' damping isn't calculated, but taken as 0.1 eV. The transitions between bands are smeared by 0.1 eV, and their lifetimes, which would smooth peaks and dips, are left out.", "A reflectance is a flat surface's at normal incidence, and the colour is that of its mirror reflection in daylight. They and ε are means over polarisations. The film is free-standing and has that mean ε, and the sunlight is AM1.5G. The sphere is far smaller than the wavelength, and a value for a range is a mean over photon energy.", "The lowest plasmon is taken as the first energy at which ε₁ rises through zero with an ε₂ under 2, or under 5 if that zero is sharp. The strongest peak of energy loss can lie far higher. Over 8 eV ε₁ often grazes zero, so the plasmon can be many eV wide, and another zero could have counted. Its energy hasn't been tested against measurement."], "values": {"unscreened_plasma_energy_of_free_electrons_eV": 6.6, "least_unscreened_plasma_energy_over_polarisations_eV": 5.38, "polarisation_of_plasmon_and_onset": "along b", "lowest_plasmon_eV": 18.14, "interband_onset_eV": null, "reflectance_percent": {"450 nm": 52, "550 nm": 57, "633 nm": 57, "650 nm": 57}, "permittivity_at_633_nm": {"ε1": -7.3, "ε2": 17}, "interband_ε2": {"0.5 eV": 37, "0.75 eV": 30, "1 eV": 31, "1.25 eV": 22, "1.5 eV": 20, "2 eV": 16, "3 eV": 10, "5 eV": 7.1}, "plasmonic_quality_−ε1/ε2_at_633_nm": 0.43, "colour_CIELAB": {"L*": 80, "a*": -2, "b*": 3, "C*": 4}, "sunlight_absorbed_by_an_opaque_piece_percent": 36, "daylight_through_a_10_nm_film_percent": 28, "width_of_hyperbolic_range_eV": 0.0, "absorption_of_a_small_sphere_in_water_um2_per_um3": {"400 to 700 nm": 17, "700 to 1350 nm": 6.1}, "mean_interband_ε2_from_800_to_2500_nm": 27}, "structure": {"cell": {"a": 2.868, "b": 3.253, "c": 6.9}, "sites": [["Pt", "2q", 0, 0, 0.2871], ["In", "1f", 0.5, 0.5, 0], ["Al", "1h", 0.5, 0.5, 0.5]], "relaxed_in": "r²SCAN", "starting_structure": "a calculated one from the Alexandria database"}, "ground_state": {"method": "r²SCAN", "program": "dft", "energy_above_hull_meV_per_atom": 101, "magnetic_order": "none"}, "notes_on_the_results": {"notes": ["The free electrons' plasma energy is 6.60 eV (5.4 along a, 7.2 along b and 7.0 along c). The plasmon is given for light polarised along b, where the crystal conducts best. That polarisation's ε₁ first rises through zero at 5.26 eV, but with an ε₂ of 6.0 that is too damped to count as a plasmon. The lowest zero that is sharp, or has little loss, is the plasmon at 18.14 eV.", "For light polarised along b, the ε₂ of the transitions between bands is already over 1 at 0.3 eV, the lowest energy that is looked at, so no onset is given. A clear window, in which it stays under 1 just above the plasmon, is looked for only where the plasmon lies under 5 eV.", "At 633 nm, by axis, ε is 2.9 + 8.6i along a, −13 + 17i along b and −12 + 25i along c. Depending on the polarisation, it reflects 35% along a, 69% along b and 67% along c, a contrast of 34 points.", "The absorption of a small sphere of it in water has no strong, clear peak between 0.5 and 5 eV, but rises to 62 μm² per μm³ by 5 eV. The sphere's plasmon needs ε₁ near −3.5 and a small ε₂.", "From 1.76 eV to 4.46 eV, ε₁ is negative for one polarisation and positive for another, and that is the widest of several such stretches. But to count as hyperbolic it has to be larger in size than ε₂ in both, and no such range is 0.05 eV wide. Within that stretch it comes nearest at 2.47 eV, where ε is 6.2 + 10i along a, −9.0 + 11i along b and −11 + 15i along c.", "The remaining notes are on the crystal's structure and ground state.", "The crystal's relaxation began in space group P2/m with 4 atoms in the primitive cell, and ended within 0.03 Å of the higher symmetry of space group Pmmm."]}, "run_times": {"this_property": ["r²SCAN single point with independent-particle optics (4 atoms, 960 k-points, 480-point k-mesh for the optics, 59 bands, k·p interpolation between the k-points): 27 s on 4 vCPUs (AMD EPYC)."]}}